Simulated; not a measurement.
{"formula": "Cu2ZnGeS4", "space_group": "I-4", "property": "point defect", "of": {"defect": "Sb on Ge's site"}, "method": {"name": "r²SCAN supercell at one k-point, searched from several starting structures in PBEsol, corrected for its size, and set against HSE06's band edges", "program": "VASP 6.6.1, with our DFT code for the band edges and the permittivity, and pydefect 0.10.1 for the correction", "known_error": "Twenty donors' levels were 0.15 eV from measured ones on average, but the seven deeper than 0.1 eV were 0.4 off and the worst 1.4; formation energies were 0.5 eV off for Schottky and Frenkel pairs, nearly all in halides, and a like calculation of neutral oxygen vacancies was 0.8 eV off."}, "notes": ["Charges from +1 to −1 were calculated, in a supercell of 48 atoms whose images lie 9.9 Å apart. There, at one mean-value k-point, away from Γ, VASP relaxed seven defect structures with PBEsol, and then, with r²SCAN, the best at each charge that the defect held. A relaxation stops, often at its first step in the second functional, once it is predicted to gain under 4 meV more in the first or 8 meV in the second, and that gain is counted. One that runs out of steps may have up to 50 meV left. The size correction (after Kumagai and Oba) uses a static permittivity of 10.3 to 10.7 by axis.", "Only the nearest neighbours are listed, so longer bonds may be left out.", "The remaining notes are on the crystal's structure and ground state.", "r²SCAN puts Cu's and Ag's filled d levels too high, so such a compound's gap is typically 0.6 to 1.1 eV too narrow, and can close."], "structure": {"cell": {"a": 5.308, "c": 10.526}, "sites": [["Cu", "2a", 0, 0, 0], ["Cu", "2c", 0, 0.5, 0.25], ["Zn", "2b", 0, 0, 0.5], ["Ge", "2d", 0, 0.5, 0.75], ["S", "8g", 0.2423, 0.2501, 0.8729]], "relaxed_in": "r²SCAN", "starting_structure": "a calculated one from the Materials Cloud three-dimensional crystals database, as copied in the data set Massive Atomic Diversity"}, "values": {"host_band_gap_eV": 1.9, "stable_charges": [1, 0, -1], "transition_levels": [{"charges": "+1/0", "above_valence_band_eV": 0.85, "below_conduction_band_eV": 1.05}, {"charges": "0/-1", "above_valence_band_eV": 1.38, "below_conduction_band_eV": 0.53}], "formation_energy_with_fermi_level_at_valence_band_top_eV": {"+1": 0.43, "0": 1.28, "-1": 2.66}, "formation_energy_with_fermi_level_in_mid_gap_eV": 1.28, "growth_for_these_energies": {"favours_the_defect": "most", "chemical_potentials_from_elements_at_0_K_eV": {"Sb": 0.0, "Ge": -0.32}, "in_equilibrium_with": ["elemental Sb", "solid ZnS from the Materials Project", "solid Sb₂S₃ from the Materials Project", "solid Cu₃GeS₄ from Alexandria"]}, "unpaired_electrons": {"+1": 0, "0": 1, "-1": 0}, "capture_of_a_carrier": {"charge_before": 1, "captures": "electron", "zero_phonon_line_eV": 1.05, "relaxation_energy_eV": 0.27, "mean_phonon_energy_meV": 39, "huang_rhys_factor": 6.9, "classical_barrier_to_nonradiative_capture_eV": 0.57, "emission_peak_if_radiative_eV": 0.78, "emission_width_at_300_K_eV": 0.3}}, "ground_state": {"method": "r²SCAN", "program": "our DFT code", "energy_above_hull_meV_per_atom": 0, "magnetic_order": "none"}, "notes_on_the_results": {"notes": ["Aligned by the mean electrostatic potential, HSE06's valence-band top lies 0.68 eV below r²SCAN's, and its conduction-band bottom 0.18 eV above r²SCAN's, whose gap is 1.04 eV with the supercell's settings. Unless it is said below, a deep level stays put while those edges move, so its depth changes by that edge's shift.", "At a charge of +1, it has 4 S at 2.42 Å, where Ge had 4 S at 2.26 Å. At a charge of 0, with one unpaired electron and 69% of the atoms' spin on four S and one Sb, it has 4 S at 2.53 Å, where Ge had 4 S at 2.26 Å. At a charge of −1, it has 4 S at 2.59 to 2.62 Å, where Ge had 4 S at 2.26 Å.", "At a charge of +1 the defect can capture an electron from the conduction-band bottom, which frees 1.05 eV. The atoms then move, by 1.6 amu^½ Å in mass-weighted distance, and give 0.27 eV to phonons, so the emission peaks at 0.78 eV. Of that relaxation, 0.05 eV is the correction for the cell's size, mostly for the ions' polarisation beyond it. The motion and its forces are only those within the cell. By the forces that set off that motion, the phonons' mean energy is 39 meV, and so the Huang–Rhys factor is 6.9. That makes the band 0.24 eV wide at half its height in the cold, and 0.30 eV at 300 K. The two states' parabolas cross 0.57 eV up, which is the classical barrier to capture without light. Any error in HSE06's gap passes into these energies. Stiff modes rule the phonons' mean energy, so the Huang–Rhys factor is a lower bound. In our tests in GaN, this method's emission peaks were 0.15 to 0.9 eV too low."]}, "run_times": {"this_property": ["Our DFT code, r²SCAN single point (8 atoms, 75 k-points): 6 s on 4 vCPUs (AMD EPYC).", "Our DFT code, HSE06 single point with band energies (8 atoms, 5×5×5 k-mesh, bands at 1 k-point): 59 s on 16 vCPUs (AMD EPYC).", "Our DFT code, r²SCAN single point with band energies (8 atoms, 128 k-points, bands at 4 k-points): 8 s on 4 vCPUs (AMD EPYC).", "Our DFT code, r²SCAN DFPT Γ-point phonons, permittivity and Born charges with their ground state (8 atoms, 144 k-points, 9×9×9 k-mesh for the density and further k-points of its own for the field's response): 57 s on 16 vCPUs (AMD EPYC).", "pydefect, finite-size charge corrections, 8 runs: 2 to 3 s each on 4 vCPUs (AMD EPYC), summing to 20 s.", "Its runs, timed or not, include those on the perfect crystal, and any on an element, but not those behind its hull of competing phases."]}}